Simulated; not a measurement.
{"formula": "TlDySe2", "space_group": "R-3m", "property": "point defect", "of": {"defect": "Mg on Dy's site"}, "method": {"name": "HSE06 supercell at one k-point, with the atoms held where r²SCAN+rVV10 left them after a search in PBEsol, and corrected for its size", "program": "VASP 6.6.1, with our DFT code for the band gap and the permittivities, and pydefect 0.10.1 for the correction"}, "notes": ["Charges from +1 to −1 were calculated, in a supercell of 48 atoms whose images lie 11.5 Å apart. There, at one mean-value k-point, away from Γ, VASP relaxed nine defect structures with PBEsol, and then, with r²SCAN+rVV10, the best at each charge that the defect held. A relaxation stops, often at its first step in the second functional, once it is predicted to gain under 4 meV more in the first or 8 meV in the second, and that gain is counted. One that runs out of steps may have up to 50 meV left. The size correction (after Kumagai and Oba) uses a static permittivity of 19 to 25 by axis.", "Only the nearest neighbours are listed, so longer bonds may be left out.", "A shallow level's depth isn't the hybrid's own, since the model takes its mass and permittivity from the study in r²SCAN.", "The remaining notes are on the crystal's structure and ground state.", "Dy is calculated as trivalent, with its 4f electrons held in the core, so their moment and levels are left out. Its PAW file is pslibrary's, regenerated with an added f projector that was set by agreement with VASP.", "The gap in r²SCAN+rVV10 is typically 20 to 30% too narrow, by our tests.", "The ground state's values with spin–orbit coupling are our DFT code's without it, plus the changes that VASP finds in r²SCAN, since our DFT code can't add it with our PAW files that hold 4f electrons in the core."], "caution": "Some of these results are doubtful; see the notes after them.", "values": {"host_band_gap_eV": 1.7, "stable_charges": [0, -1], "transition_levels": [{"charges": "0/-1", "above_valence_band_eV": 0.0, "below_conduction_band_eV": 1.7, "kind": "shallow acceptor"}]}, "structure": {"cell": {"a": 4.127, "c": 23.085}, "sites": [["Tl", "3a", 0, 0, 0], ["Dy", "3b", 0, 0, 0.5], ["Se", "6c", 0, 0, 0.2353]], "relaxed_in": "r²SCAN+rVV10", "starting_structure": "a calculated one from the Materials Project"}, "ground_state": {"method": "r²SCAN+rVV10", "program": "our DFT code", "energy_above_hull_meV_per_atom": 0, "magnetic_order_without_4f_moments": "none"}, "notes_on_the_results": {"notes": ["VASP then ran HSE06 on two of the defect's structures and on the perfect cell, with the atoms held. Those are the states that were stable in r²SCAN or might become so, and the hybrid hasn't tested any other charge. The valence-band top is the perfect cell's highest level, moved by r²SCAN's step from its k-point to the true top, and the gap of 1.7 eV is HSE06's by our DFT code. These values leave out spin–orbit coupling, which narrows the ground state's gap by 0.09 eV. The 4f electrons of Dy are held in the core, so any band edge, level or trapping that they would bring is left out.", "As the Fermi level rises through the gap, the defect's charge goes from 0 to −1. (0/−1) is shallow: no deeper state of its hole was found, and a hydrogen-like model with a calculated band mass of 0.27 free-electron masses binds it by under 0.01 eV. No positive state was found to be stable in the gap.", "Counting from the valence-band top, the study from r²SCAN+rVV10's energies, in the same gap, has (0/−1) shallow, under 0.01 eV from the valence-band top by a hydrogen-like model.", "At a charge of −1, it has 6 Se at 2.82 Å, where Dy had 6 Se at 2.86 Å.", "In HSE06 some of the charge is in a band at a charge of 0, so that state is left out.", "These further numbers aren't settled. A state at a charge of 0 isn't counted, since some of the charge is in a band. If it is counted, then by HSE06's own states, at 0 and −1, (0/−1) lies 0.42 eV inside the valence band. The energy of so spread a hole depends on the cell. At its one k-point, the perfect crystal's highest filled level lies 0.64 eV below the valence-band top, and the hole gains up to 0.10 eV by exchange with itself."], "on_the_method": {"known_error": "Only two deep acceptors' levels were checked, which were 0.06 and 0.13 eV deeper than measured."}}, "run_times": {"this_property": ["Our DFT code, r²SCAN single point, 2 runs (4 atoms): 5 s (100 k-points) and 6 s (392 k-points) on 4 vCPUs (AMD EPYC).", "Our DFT code, r²SCAN single point with band energies, 4 runs (4 atoms): from 5 s (100 k-points, bands at 26 k-points) to 7 s (196 k-points, bands at 4 k-points) on 4 vCPUs, summing to 23 s.", "Our DFT code, HSE06 single point with band energies (4 atoms, 196 k-points, bands at 3 k-points): 51 s on 16 vCPUs (Intel Xeon).", "Our DFT code, r²SCAN DFPT Γ-point phonons, permittivity and Born charges with their ground state (4 atoms, 196 k-points, 256-point k-mesh for the field's response in a reduced basis, 2,376-point k-mesh for the sum of the electric susceptibility): 2.6 min on 16 vCPUs (Intel Xeon).", "pydefect, finite-size charge corrections, 10 runs: 2 to 4 s each on 4 vCPUs, summing to 24 s.", "Its runs, timed or not, include those on the perfect crystal, and the semilocal search for the defect's structures."]}}